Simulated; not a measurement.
{"formula": "Ti2Rh5Sn", "space_group": "Pbam", "property": "electric field gradients and quadrupole couplings", "method": {"name": "r²SCAN", "program": "dft", "known_error": "In our tests on 74 crystals, 83 quadrupole couplings of various elements lay typically 10% from the measured ones, and within 25% four times in five, though small ones can be far off."}, "notes": ["The gradients are for atoms at rest. Vzz is the tensor's principal value of largest size. A coupling is the size of eQVzz/h, for the isotope's tabulated quadrupole moment Q (Stone, IAEA, INDC(NDS)-0833, 2021). A site's number counts its element's sites in the structure's order.", "Spin–orbit coupling is left out, which can move the gradients at and beside Sn. In our tests it moved some heavy elements' by next to nothing, and Bi's in Bi₂Se₃ by over half."], "caution": "Some of these results are doubtful; see the notes after them.", "values": {"sites": {"Ti": {"Vzz_1e21_V_per_m2": -1.33, "asymmetry": 0.51, "Vzz_axis": "at 43° to its shortest bond (to Rh)", "isotope": "49Ti", "quadrupole_coupling_size_MHz": 7.97, "highest_NQR_line_MHz": 1.66}, "Rh1": {"Vzz_1e21_V_per_m2": 3.6, "asymmetry": 0.87}, "Rh2": {"Vzz_1e21_V_per_m2": -4.29, "asymmetry": 0.99}, "Rh3": {"Vzz_1e21_V_per_m2": -4.2, "asymmetry": 0.26}, "Sn": {"Vzz_1e21_V_per_m2": 4.78, "asymmetry": 0.33}}}, "structure": {"cell": {"a": 5.464, "b": 10.813, "c": 3.997}, "sites": [["Ti", "4g", 0.183, 0.1427, 0], ["Rh", "2b", 0, 0, 0.5], ["Rh", "4g", 0.2179, 0.3796, 0], ["Rh", "4h", 0.0507, 0.7489, 0.5], ["Sn", "2d", 0, 0.5, 0.5]], "relaxed_in": "r²SCAN", "starting_structure": "a calculated one from the Alexandria database"}, "ground_state": {"method": "r²SCAN", "program": "dft", "energy_above_hull_meV_per_atom": 0, "magnetic_order": "none"}, "notes_on_the_results": {"notes": ["At Rh1, Rh2, Rh3 and Sn, a coarser mesh of k-points may change the gradient by up to a quarter, or by 0.04 × 10²¹ V/m² where it is small.", "Where the asymmetry is near 1, Vzz's sign and axis say little."]}, "run_times": {"this_property": ["r²SCAN single point with electric field gradients, 2 runs (16 atoms): 17 s (378 k-points) and 24 s (800 k-points) on 16 vCPUs (AMD EPYC)."]}}